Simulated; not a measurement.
{"formula": "Ag2B2SeS3", "space_group": "C2", "property": "large polarons", "method": {"name": "r²SCAN, by Fröhlich's model and Feynman's solution of it, from the band masses, the Born charges and the vibrations at Γ", "program": "dft", "known_error": "In our tests on six simple semiconductors and halides, the electrons' coupling lay within 20% of the value that follows from measurements in five (listed by Devreese, arXiv:cond-mat/0004497) and was half of it in CuCl (whose measured phonon we took from memory), and holes, edges of d or f bands and compounds of Pb, Bi or Po weren't tested."}, "notes": ["Spin–orbit coupling is left out. Where an edge is made of the levels of Se, other than s levels, it can change that carrier's mass severalfold, and the other values change with the mass.", "Masses are in electron masses, at the polar phonons' energy from each band edge, and α is the Fröhlich coupling. The model leaves out short-range forces, which can trap a carrier whatever its α.", "Here k is in the reciprocal vectors of the cell that is given.", "The remaining notes are on the crystal's structure and ground state.", "r²SCAN puts Cu's and Ag's filled d levels too high, so such a compound's gap is typically 0.6 to 1.1 eV too narrow, and can close."], "values": {"electron_frohlich_coupling": 0.443, "electron_polaron_binding_meV": 16, "electron_polaron_mass_m_e": 0.41, "hole_frohlich_coupling": 0.827, "hole_polaron_binding_meV": 30, "hole_polaron_mass_m_e": 1.2, "mean_longitudinal_polar_phonon_meV": 36}, "structure": {"cell": {"a": 10.075, "b": 5.472, "c": 5.699, "beta": 121.21}, "sites": [["Ag", "4c", 0.1391, 0, 0.8991], ["B", "4c", 0.1289, 0.463, 0.3893], ["Se", "2a", 0, 0.6348, 0], ["S", "2b", 0, 0.296, 0.5], ["S", "4c", 0.2593, 0.2235, 0.3529]], "relaxed_in": "r²SCAN", "starting_structure": "a guess, made by putting other elements into a known structure and scaling its cell"}, "ground_state": {"method": "r²SCAN", "program": "dft", "energy_above_hull_meV_per_atom": 83, "magnetic_order": "none"}, "notes_on_the_results": {"notes": ["ε∞ is 7.42 and ε₀ is 9.94, and 1/ε∞ − 1/ε₀, as a mean over directions, is 0.0343. The longitudinal polar modes that screen most lie between 12 and 83 meV. One mean stands for them only roughly.", "Electrons, at Γ: the conductivity mass is 0.38, and α uses ⟨√m⟩² = 0.38. Summed over the polar modes, α is 0.44, and with a mean phonon of 36 meV the length √(ħ/2mω) is 16.7 Å. The polaron is bound by 16.0 meV, and its mass is 0.41.", "Holes, at the zone-boundary point k = (1, 0, −0.5): the conductivity mass is 1.0, and α uses ⟨√m⟩² = 1.3. Summed over the polar modes, α is 0.83, and with a mean phonon of 35 meV the length √(ħ/2mω) is 9.2 Å. The polaron is bound by 29.6 meV, and its mass is 1.2. By direction and band, the masses run from about 0.66 to 2.4 or more, so one mass stands for them only roughly. Another valley at the zone-boundary point k = (0.5, 0.5, 0), 0.07 eV further from the gap, is left out.", "Each band within 0.12 eV of an edge is calculated out to 0.4 Å⁻¹ from it, and interpolated smoothly between the calculated directions. The conductivity mass is from the carriers' mean squared speed in those bands, by Boltzmann's weights. Their kT is set to two fifths of the phonons' energy, so that a parabolic band's current would be carried at that energy.", "For the coupling and the range of masses, a band is taken as a parabola in each direction, which understates α and the polaron's mass where it flattens further out. Where it doesn't reach the phonons' energy, the parabola is fitted where it comes nearest to that, and is rough. In the coupling, a split-off band counts by its Boltzmann factor at 300 K, or is left out if it's over 0.04 eV away and flat in some direction. A polaron's mass is the conductivity mass times the factor that Feynman's whole solution gives for the ellipsoid that best fits its band."]}, "run_times": {"this_property": ["r²SCAN DFPT Γ-point phonons, permittivity and Born charges with their ground state (8 atoms, 120 k-points, further k-points of its own for the field's response): 37 s on 16 vCPUs (AMD EPYC).", "r²SCAN single point with band energies, 5 runs (8 atoms, 72 k-points): from 9 s (bands at 18 k-points) to 17 s (bands at 105 k-points) on 4 vCPUs (AMD EPYC), summing to 63 s.", "Together these used 14 vCPU-minutes."]}}